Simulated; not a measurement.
{"formula": "KLi3TiO4", "space_group": "P-1", "property": "refractive index and optical absorption", "method": {"name": "r²SCAN by independent particles, moved to HSE06's gap, without excitons, local fields, phonons or spin–orbit coupling", "program": "dft", "known_error": "In our tests on 54 crystals with direct gaps over 1.2 eV, it missed the refractive index measured below the gap by 3% on average, while Abbe numbers were about a quarter too high, and absorption near the edge was often only half the measured."}, "notes": ["The onsets share the error of HSE06's gap. In our tests on 35 oxides of early transition metals to which it gave over 4 eV, HSE06's gap was always wider than the measured one, mostly an edge of absorption, by 1.0 eV on average.", "Coordinates of k are in the reciprocal axes of the conventional cell.", "The remaining notes are on the crystal's structure and ground state.", "In a wide-gap oxide of Ti, V, Nb, Ta, Mo or W, the gap in r²SCAN is typically 0 to 15% below the measured edge of absorption, by our tests."], "values": {"refractive_index_at_long_wavelengths": 1.75, "electronic_permittivity": 3.06, "refractive_index_at_589_nm": 1.77, "birefringence_at_long_wavelengths": 0.009, "birefringence_at_589_nm": 0.009, "abbe_number": 41, "onset_of_direct_absorption_at_1_per_μm_eV": 6.58, "onset_above_band_gap_eV": 0.12, "onset_of_direct_absorption_at_10_per_μm_eV": 6.7, "direct_absorption_at_589_nm_per_μm": 0, "efficiency_of_an_ideal_solar_cell_0.5_μm_thick_by_direct_absorption_percent": 0.0}, "structure": {"cell": {"a": 5.892, "b": 7.509, "c": 9.995, "alpha": 83.3, "beta": 76.51, "gamma": 79.53}, "sites": [["K", "2i", -0.0049, 0.3806, 0.3866], ["K", "2i", 0.0373, 0.1385, 0.1272], ["Li", "2i", 0.1893, 0.4489, 0.8979], ["Li", "2i", 0.1753, 0.9445, 0.3969], ["Li", "2i", 0.1888, 0.1831, 0.6467], ["Li", "2i", 0.4373, 0.0487, 0.8777], ["Li", "2i", 0.4616, 0.5694, 0.3747], ["Li", "2i", 0.466, 0.3113, 0.1176], ["Ti", "2i", 0.1678, 0.7007, 0.1485], ["Ti", "2i", 0.4492, 0.7952, 0.632], ["O", "2i", 0.141, 0.2052, 0.8485], ["O", "2i", 0.1765, 0.7066, 0.3291], ["O", "2i", 0.1867, 0.9438, 0.5921], ["O", "2i", 0.1859, 0.4753, 0.0921], ["O", "2i", 0.3536, 0.6121, 0.7581], ["O", "2i", 0.3631, 0.8397, 0.0294], ["O", "2i", 0.3746, 0.3332, 0.5111], ["O", "2i", 0.3813, 0.102, 0.2766]], "relaxed_in": "r²SCAN", "starting_structure": "a calculated one from the Materials Project"}, "ground_state": {"method": "r²SCAN", "program": "dft", "energy_above_hull_meV_per_atom": 0, "magnetic_order": "none"}, "notes_on_the_results": {"notes": ["Every transition is moved up by 1.21 eV, which makes the least direct gap 6.52 eV, as in HSE06. The band gap in HSE06 is 6.46 eV, and without phonons nothing is absorbed between the two.", "The transition across r²SCAN's least direct gap, at a point near k = (0.09, 0.28, 0.47), is forbidden or nearly so: its Kane energy 2|p|²/m is under 0.01 eV. The first transition at that point whose mean Kane energy is 1 eV or more lies 0.87 eV higher.", "The polarisations' onsets lie close together: their spread, from where one reaches 1 per μm to where all do, is 0.08 eV.", "Up to 14 eV, the mean ε₂, smoothed by 0.1 eV, has peaks of 3.7 at 7.1 eV, 5.8 at 9.1 eV and 2.3 at 11.4 eV."]}, "run_times": {"this_property": ["HSE06 single point with band energies (36 atoms, 18 k-points, bands at 9 k-points): 62 s on 16 vCPUs (Intel Xeon).", "r²SCAN single point with independent-particle optics (36 atoms, 40 k-points, 224 bands, k·p interpolation between the k-points): 26 s on 16 vCPUs (AMD EPYC).", "r²SCAN single point with independent-particle optics (36 atoms, 40 k-points, 1 k-point for the optics, 83 empty bands): 24 s on 16 vCPUs (Intel Xeon).", "Together these used 30 vCPU-minutes."]}}